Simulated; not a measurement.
{"formula": "Sr3TiMo2O9", "space_group": "C2", "property": "infrared spectrum", "method": {"name": "r²SCAN+U (U = 1.4 eV on Ti and 2.7 eV on Mo), from the harmonic vibrations at Γ and the Born charges, with those charges from Berry phases, and with the electronic permittivity in PBEsol+U (U = 4.38 eV on Mo)", "program": "dft", "known_error": "In our tests of r²SCAN on 200 measured infrared and Raman lines of 41 crystals, half of the frequencies were within 1.6% and nine in ten within 7%, soft ones worst, but no intensity was compared with a measurement; none of those tests was on a magnet."}, "notes": ["By symmetry, the optical modes are 20A + 22B, seen in both Raman and infrared spectra.", "Only a few kinds of bond are examined in naming a mode's motion, so it may also stretch others.", "The lines are at their harmonic, transverse frequencies. Stability away from Γ wasn't calculated. Intensities are areas, averaged over directions and for a mole of the formula as it's written. A relative one has the largest as 100. Brackets give the direction of the field that is absorbed. Only the main shares of the kinetic energy are given.", "The remaining notes are on the crystal's structure and ground state.", "The gap in r²SCAN+U may be too narrow, but a U on Mo or W can also open a gap in a crystal that is really a metal.", "r²SCAN+U can choose the wrong magnetic order, or give one to a crystal that really has none.", "With a U, an order of the d orbitals can distort a crystal far more than it really does."], "caution": "Some of these results are doubtful; see the notes after them.", "values": {"infrared_active_lines": 42, "strongest_line_cm-1": 581, "its_intensity_km_per_mol": 3712, "total_intensity_km_per_mol": 25428, "highest_polar_longitudinal_frequency_cm-1": 808, "lines": [{"frequency_cm-1": 77, "symmetry": "B (⊥ b)", "relative_intensity": 4, "raman_active": true, "kinetic_energy": "O 95%"}, {"frequency_cm-1": 81, "symmetry": "A (∥ b)", "relative_intensity": 0, "raman_active": true, "kinetic_energy": "O 90%"}, {"frequency_cm-1": 87, "symmetry": "B (⊥ b)", "relative_intensity": 3, "raman_active": true, "kinetic_energy": "O 54%, Sr 40%"}, {"frequency_cm-1": 92, "symmetry": "A (∥ b)", "relative_intensity": 0, "raman_active": true, "kinetic_energy": "O 86%"}, {"frequency_cm-1": 95, "symmetry": "B (⊥ b)", "relative_intensity": 5, "raman_active": true, "kinetic_energy": "Sr 56%, O 36%"}, {"frequency_cm-1": 99, "symmetry": "A (∥ b)", "relative_intensity": 4, "raman_active": true, "kinetic_energy": "O 59%, Sr 36%"}, {"frequency_cm-1": 101, "symmetry": "B (⊥ b)", "relative_intensity": 4, "raman_active": true, "kinetic_energy": "O 60%, Sr 30%"}, {"frequency_cm-1": 106, "symmetry": "B (⊥ b)", "relative_intensity": 0, "raman_active": true, "kinetic_energy": "Sr 70%, O 30%"}, {"frequency_cm-1": 107, "symmetry": "A (∥ b)", "relative_intensity": 2, "raman_active": true, "kinetic_energy": "Sr 79%, O 16%"}, {"frequency_cm-1": 108, "symmetry": "B (⊥ b)", "relative_intensity": 4, "raman_active": true, "kinetic_energy": "Sr 82%"}, {"frequency_cm-1": 109, "symmetry": "A (∥ b)", "relative_intensity": 0, "raman_active": true, "kinetic_energy": "Sr 96%"}, {"frequency_cm-1": 113, "symmetry": "A (∥ b)", "relative_intensity": 1, "raman_active": true, "kinetic_energy": "Sr 57%, O 41%"}, {"frequency_cm-1": 113, "symmetry": "B (⊥ b)", "relative_intensity": 11, "raman_active": true, "kinetic_energy": "Sr 64%, O 25%"}, {"frequency_cm-1": 121, "symmetry": "B (⊥ b)", "relative_intensity": 13, "raman_active": true, "kinetic_energy": "Sr 63%, O 21%"}, {"frequency_cm-1": 122, "symmetry": "A (∥ b)", "relative_intensity": 12, "raman_active": true, "kinetic_energy": "Sr 65%, O 19%"}, {"frequency_cm-1": 250, "symmetry": "A (∥ b)", "relative_intensity": 1, "raman_active": true, "kinetic_energy": "O 95%"}, {"frequency_cm-1": 264, "symmetry": "A (∥ b)", "relative_intensity": 4, "raman_active": true, "kinetic_energy": "O 92%"}, {"frequency_cm-1": 266, "symmetry": "B (⊥ b)", "relative_intensity": 10, "raman_active": true, "kinetic_energy": "O 94%"}, {"frequency_cm-1": 283, "symmetry": "A (∥ b)", "relative_intensity": 6, "raman_active": true, "kinetic_energy": "Mo 71%, O 25%"}, {"frequency_cm-1": 283, "symmetry": "B (⊥ b)", "relative_intensity": 89, "raman_active": true, "kinetic_energy": "O 53%, Mo 35%"}, {"frequency_cm-1": 290, "symmetry": "B (⊥ b)", "relative_intensity": 17, "raman_active": true, "kinetic_energy": "Mo 54%, O 38%"}, {"frequency_cm-1": 295, "symmetry": "A (∥ b)", "relative_intensity": 3, "raman_active": true, "kinetic_energy": "Mo 79%, O 20%"}, {"frequency_cm-1": 302, "symmetry": "B (⊥ b)", "relative_intensity": 11, "raman_active": true, "kinetic_energy": "O 51%, Mo 25%, Ti 23%"}, {"frequency_cm-1": 318, "symmetry": "B (⊥ b)", "relative_intensity": 75, "raman_active": true, "kinetic_energy": "O 57%, Mo 30%"}, {"frequency_cm-1": 321, "symmetry": "A (∥ b)", "relative_intensity": 69, "raman_active": true, "kinetic_energy": "O 54%, Mo 34%"}, {"frequency_cm-1": 328, "symmetry": "B (⊥ b)", "relative_intensity": 5, "raman_active": true, "kinetic_energy": "O 53%, Ti 32%"}, {"frequency_cm-1": 330, "symmetry": "A (∥ b)", "relative_intensity": 8, "raman_active": true, "kinetic_energy": "Ti 45%, O 43%"}, {"frequency_cm-1": 369, "symmetry": "B (⊥ b)", "relative_intensity": 7, "raman_active": true, "kinetic_energy": "Ti 48%, O 34%, Mo 15%"}, {"frequency_cm-1": 380, "symmetry": "A (∥ b)", "relative_intensity": 3, "raman_active": true, "kinetic_energy": "O 64%, Ti 24%"}, {"frequency_cm-1": 393, "symmetry": "A (∥ b)", "relative_intensity": 0, "raman_active": true, "kinetic_energy": "O 95%"}, {"frequency_cm-1": 397, "symmetry": "B (⊥ b)", "relative_intensity": 4, "raman_active": true, "kinetic_energy": "O 84%"}, {"frequency_cm-1": 431, "symmetry": "A (∥ b)", "relative_intensity": 0, "raman_active": true, "kinetic_energy": "O 90%"}, {"frequency_cm-1": 433, "symmetry": "B (⊥ b)", "relative_intensity": 9, "raman_active": true, "kinetic_energy": "O 72%, Ti 20%"}, {"frequency_cm-1": 555, "symmetry": "B (⊥ b)", "relative_intensity": 69, "raman_active": true, "kinetic_energy": "O 96%", "motion": "stretches Mo–O"}, {"frequency_cm-1": 556, "symmetry": "A (∥ b)", "relative_intensity": 64, "raman_active": true, "kinetic_energy": "O 97%", "motion": "stretches Mo–O and Ti–O"}, {"frequency_cm-1": 581, "symmetry": "B (⊥ b)", "relative_intensity": 100, "raman_active": true, "kinetic_energy": "O 97%", "motion": "stretches Mo–O"}, {"frequency_cm-1": 586, "symmetry": "A (∥ b)", "relative_intensity": 23, "raman_active": true, "kinetic_energy": "O 97%", "motion": "stretches Mo–O and Ti–O"}, {"frequency_cm-1": 593, "symmetry": "B (⊥ b)", "relative_intensity": 21, "raman_active": true, "kinetic_energy": "O 96%", "motion": "stretches Mo–O and Ti–O"}, {"frequency_cm-1": 674, "symmetry": "B (⊥ b)", "relative_intensity": 9, "raman_active": true, "kinetic_energy": "O 98%", "motion": "stretches Mo–O"}, {"frequency_cm-1": 675, "symmetry": "A (∥ b)", "relative_intensity": 7, "raman_active": true, "kinetic_energy": "O 98%", "motion": "stretches Mo–O"}, {"frequency_cm-1": 760, "symmetry": "B (⊥ b)", "relative_intensity": 7, "raman_active": true, "kinetic_energy": "O 97%", "motion": "stretches Mo–O"}, {"frequency_cm-1": 808, "symmetry": "A (∥ b)", "relative_intensity": 0, "raman_active": true, "kinetic_energy": "O 98%", "motion": "stretches Mo–O and Ti–O"}]}, "structure": {"cell": {"a": 9.69, "b": 5.657, "c": 6.905, "beta": 90.84}, "sites": [["Sr", "2a", 0, 0, 0], ["Sr", "4c", 0.1676, 0.4997, 0.6628], ["Ti", "2b", 0, 0.0013, 0.5], ["Mo", "4c", 0.1659, 0.4995, 0.1687], ["O", "2a", 0, 0.5075, 0], ["O", "4c", 0.0793, 0.2364, 0.336], ["O", "4c", 0.0807, 0.746, 0.3377], ["O", "4c", 0.1675, 0.9919, 0.6615], ["O", "4c", 0.2479, 0.2588, 0.9975]], "relaxed_in": "r²SCAN+U (U = 1.4 eV on Ti and 2.7 eV on Mo)", "starting_structure": "a guess, made by putting other elements into another crystal's structure, and relaxing or resizing it with learned potentials"}, "ground_state": {"method": "r²SCAN+U", "program": "dft", "energy_above_hull_meV_per_atom": 9, "magnetic_order": "antiferromagnetic"}, "notes_on_the_results": {"notes": ["HSE06 gave no electronic permittivity. The response to a field didn't converge with the k-points of our usual mesh, and no finer one was run. So PBEsol stood in for HSE06, with a U of 4.38 eV on Mo. In our tests PBEsol+U's value was 8 to 34% above HSE06's in seven magnets, and 81% in one with a narrow gap, so it doesn't compare well with another crystal's in HSE06.", "The second strongest line, at 283 cm⁻¹, is 89% as strong as the strongest, so a small error could make them change places.", "The Born charges, as means over directions and each element's atoms, are 2.59 for Sr, 7.45 for Ti, 5.53 for Mo and −2.92 for O. A line's dipole needn't follow from the mean Born charges, since their principal values run from 4.11 to 6.49 for Mo and from −6.47 to −1.47 for O.", "The remaining notes are on the crystal's structure and ground state.", "The crystal's relaxation began in space group P-3m1 with 15 atoms in the primitive cell, and didn't keep that symmetry."]}, "run_times": {"this_property": ["r²SCAN+U finite-difference Γ-point phonons with their ground state (30 atoms, 72 k-points, spin-polarised): 50 min on 16 vCPUs (AMD EPYC).", "r²SCAN+U single point with Berry-phase polarisation, 46 runs (30 atoms, 7×7×7 k-mesh, spin-polarised): 2.8 to 7.9 min each on 16 vCPUs, summing to 3.3 h.", "HSE06 single point (30 atoms, 24 k-points, spin-polarised): 38 min on 16 vCPUs (Intel Xeon).", "HSE06 DFPT permittivity and Born charges with their ground state (30 atoms, 24 k-points, spin-polarised): 1.9 h on 32 vCPUs (AMD EPYC).", "PBEsol+U single point, 2 runs (30 atoms, 36 k-points, spin-polarised): 88 s to 1.9 min each on 4 vCPUs (Intel Xeon).", "PBEsol+U single point (30 atoms, 108 k-points, spin-polarised): 57 s on 16 vCPUs (Intel Xeon).", "PBEsol+U search for the lowest filling of the orbitals (30 atoms, 12 k-points, spin-polarised, light settings): 6.6 min on 4 vCPUs (Intel Xeon).", "PBEsol+U single point with band energies, 3 runs (30 atoms, 108 k-points, spin-polarised): from 57 s (bands at 45 k-points) to 99 s (bands at 76 k-points) on 16 vCPUs (AMD EPYC), summing to 3.9 min.", "PBEsol+U DFPT permittivity and Born charges with their ground state (30 atoms, 72 k-points, further k-points of its own for the field's response, spin-polarised): 2.5 min on 16 vCPUs (AMD EPYC).", "Together these used 140 vCPU-hours."]}}